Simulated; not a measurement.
{"formula": "La5NiPb3", "space_group": "P6_3/mcm", "property": "orbital make-up of the electronic states", "method": {"name": "r²SCAN, with Löwdin's projections of the states", "program": "our DFT code", "known_error": "In our tests on 61 crystals, our DFT code and VASP agreed within 0.05 eV on a centre and 1 point on a share nine times in ten, but another choice of orbitals often changes a share by 10 to 60% of itself, and typically moves a centre by 0.1 eV, or by 0.3 for an early metal's d and 0.7 for a metal's p."}, "notes": ["Our DFT code projects the states on free atoms' orbitals, made orthogonal by Löwdin's method, and our own script averages over energy, so counts and shares are approximate.", "A shell's centre is the mean energy of the middle 80% of its filled states, over all its element's atoms, and its marks are the means around their 10% and 90% points. Its count includes its share of the bonds, so a formally empty shell has one too.", "Energies are from the Fermi level, and states are counted down to −12 eV, or −17 for La 5d, Pb 6s and Pb 6p. A shell may have gaps between its marks, so its centre is a mean and needn't be a level. Weight in a distant band can pull a mark far out, and the centre too.", "Densities of states are of both spins, and are converged to about 5%, except beside narrow peaks and in dips. Those at the Fermi level are averaged over about 0.1 eV, so beside a steep edge they take in its tail.", "The rest of the states lies in shells that aren't named, such as most elements' outer s, or in no orbital, as between the atoms. Most metals' empty p shells aren't projected on, so their neighbours' counts and shares take in part of that weight.", "The d shell of La is wide enough to take in part of the neighbours' states, so its weight in the filled states and at the Fermi level can be too high.", "The f shell of La is empty in the free atom, so its count is mixed in from other states, and its weight in the filled states and at the Fermi level depends much on the projection.", "These states are calculated without spin–orbit coupling, which would split Pb 6p."], "caution": "The crystal's structure or ground state is in some doubt; see the notes after the results.", "values": {"filled_shells": {"La 5d": {"electrons_per_atom": 2.0, "centre_eV": -1.69, "lower_mark_eV": -5.2, "upper_mark_eV": -0.4}, "La 4f": {"electrons_per_atom": 0.1, "centre_eV": -1.27, "lower_mark_eV": -2.9, "upper_mark_eV": -0.4}, "Ni 3d": {"electrons_per_atom": 8.9, "centre_eV": -2.0, "lower_mark_eV": -2.4, "upper_mark_eV": -1.3}, "Pb 6s": {"electrons_per_atom": 1.5, "centre_eV": -8.34, "lower_mark_eV": -8.7, "upper_mark_eV": -7.5}, "Pb 6p": {"electrons_per_atom": 3.0, "centre_eV": -1.52, "lower_mark_eV": -2.7, "upper_mark_eV": -0.6}}, "states_at_the_fermi_level_per_eV_per_atom": 0.78, "mean_states_per_eV_per_atom_in_ranges_from_the_fermi_level": {"−1.5 to 0 eV": 0.84, "−0.3 to 0 eV": 0.43, "0 to 0.3 eV": 1.07, "0 to 1.5 eV": 1.15}, "shares_at_the_fermi_level_percent": {"La 5d": 71, "Pb 6p": 11, "La 4f": 6, "Ni 3d": 4, "Pb 6s": 1, "the rest": 7}, "states_at_the_fermi_level_per_eV_per_atom_of_its_element": {"La 5d": 1.0, "La 4f": 0.079, "Ni 3d": 0.3, "Pb 6s": 0.014, "Pb 6p": 0.26}}, "structure": {"cell": {"a": 9.609, "c": 7.253}, "sites": [["La", "4d", "1/3", "2/3", 0], ["La", "6g", 0.2369, 0, 0.25], ["Ni", "2b", 0, 0, 0], ["Pb", "6g", 0.5981, 0, 0.25]], "relaxed_in": "r²SCAN", "starting_structure": "a calculated one from the Materials Project"}, "ground_state": {"method": "r²SCAN", "program": "our DFT code", "energy_above_hull_meV_per_atom": 42, "magnetic_order": "ferromagnetic", "kind_of_order_is_decided_in_this_method": false}, "notes_on_the_results": {"notes": ["Within 1.5 eV of the Fermi level the density of states, per eV and atom and averaged over about 0.1 eV, is highest (2.20) at the upper end of that range. Within 1.5 eV of the Fermi level it is lowest (0.24) at −0.30 eV.", "The remaining notes are on the crystal's structure and ground state.", "The magnetic order is undecided, since the lowest states are too close to rank with confidence. DFT often gives a metal weak moments that the real one lacks, so this one's may not be real."]}, "run_times": {"this_property": ["Our DFT code, r²SCAN single point with density of states, 2 runs (18 atoms, 576-point k-mesh for the density of states, spin-polarised): 1.9 min (5×5×5 k-mesh) and 3.2 min (392 k-points) on 16 vCPUs (AMD EPYC)."]}}